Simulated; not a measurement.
{"formula": "Ca3Pd4Sb2", "space_group": "C2/m", "property": "relaxed structure and formation energy", "method": {"name": "r²SCAN", "program": "dft", "known_error": "On compounds other than oxides and halides in our tests, it missed measured formation enthalpies by 0.06 eV per atom and volumes by 1.6% on average. Its competing phases and elements may have used any of our builds. Put on one zero, their energies agreed within 0.13 meV per atom in nine of ten, but about one magnetic run in fifty ended in another state."}, "notes": ["The values with spin–orbit coupling rest on a further run, with no atom moved. All the others leave it out.", "The hull is built from a list of measured and predicted phases of these elements, in the same method. Most of those were relaxed by a learned potential and then loosely by DFT, which in a few left the potential's cell as it was.", "In our tests the cohesive energies of 22 transition metals missed by 0.4 eV per atom on average, and a compound carries its elements' errors in proportion.", "The states at the Fermi level are averaged over about 0.1 eV.", "A label such as Ca1 counts that element's sites, in the structure's order.", "The formation energy is relative to fcc Ca, fcc Pd (ferromagnetic in r²SCAN, unlike the real metal; the moments lower that metal by about 10 meV per Pd atom) and rhombohedral Sb.", "Our list of phases has no other structure of this formula, so none was compared."], "structure": {"cell": {"a": 10.248, "b": 4.549, "c": 8.791, "beta": 96.24}, "sites": [["Ca", "2a", 0, 0, 0], ["Ca", "4i", 0.3716, 0, 0.6104], ["Pd", "4i", 0.083, 0, 0.6307], ["Pd", "4i", 0.2649, 0, 0.9113], ["Sb", "4i", 0.3295, 0, 0.2196]], "relaxed_in": "r²SCAN", "before_relaxation": {"source": "a calculated one from the Alexandria database", "space_group": "C2/m", "cell": {"a": 10.29, "b": 4.585, "c": 8.853, "beta": 96.82}, "sites": [["Ca", "2a", 0, 0, 0], ["Ca", "4i", 0.3735, 0, 0.6101], ["Pd", "4i", 0.0844, 0, 0.6309], ["Pd", "4i", 0.2699, 0, 0.9122], ["Sb", "4i", 0.3252, 0, 0.2212]]}}, "values": {"formation_energy_eV_per_atom": -0.856, "energy_above_hull_meV_per_atom": 59, "cohesive_energy_eV_per_atom": 3.94, "band_gap_eV": 0.0, "states_at_fermi_level_per_eV_per_atom": 0.22, "unenhanced_sommerfeld_coefficient_mJ_per_K2_per_mol_of_atoms": 0.51, "density_g_per_cm3": 6.44, "volume_Å3_per_atom": 22.63, "magnetic_order": "none", "formation_energy_with_spin_orbit_eV_per_atom": -0.85, "band_gap_with_spin_orbit_eV": 0.0, "states_at_fermi_level_with_spin_orbit_per_eV_per_atom": 0.22, "dimensions_of_bonding": 3, "is_polar": false, "nearest_neighbours_Å": {"Pd–Sb": 2.68, "Pd–Pd": 2.71, "Ca–Pd": 2.9}, "neighbours": {"Ca1": "8 Pd (2 at 2.90, 4 at 3.34 and 2 at 3.44 Å, the nearest two 180° apart) and 6 Sb (4 at 3.56 and 2 at 3.70 Å)", "Ca2": "6 Pd at 2.97 to 3.18 Å, 4 Sb (1 at 3.26, 1 at 3.42 and 2 at 3.51 Å) and 3 Ca (1 at 3.44 and 2 at 3.75 Å)", "Pd1": "2 Pd at 2.71 and 2.93 Å, 2 Sb at 2.73 Å and 6 Ca at 2.98 to 3.44 Å", "Pd2": "3 Sb (2 at 2.68 and 1 at 2.72 Å), 3 Pd (2 at 2.79 and 1 at 2.93 Å) and 4 Ca (1 at 2.90, 1 at 2.97 and 2 at 3.34 Å)", "Sb": "5 Pd (2 at 2.68, 1 at 2.72 and 2 at 2.73 Å) and 7 Ca at 3.26 to 3.70 Å [distorted icosahedron]"}, "lowest_mixture_of_other_formulas": [{"formula": "CaPdSb", "space_group": "Pnma", "share_of_atoms": 0.667, "formation_energy_eV_per_atom": -1.014, "structure_is_from": "the Materials Project"}, {"formula": "CaPd2", "space_group": "Fd-3m", "share_of_atoms": 0.333, "formation_energy_eV_per_atom": -0.716, "structure_is_from": "the Materials Project"}], "energy_above_that_mixture_meV_per_atom": 59}, "notes_on_the_results": {"notes": ["DFT reaches this structure both by itself and after a learned potential has taken the relaxation's first steps. No distortion of lower symmetry was looked for, except any that an order of spins or orbitals brings, so the crystal may be unstable against one.", "No lower state came from starting with parallel spins.", "Its electrons could fill whole bands, but these overlap the next by at least 1.76 eV."]}, "run_times": {"relaxation_and_ground_state": ["The learned potential PET-MAD, first guess at the structure, which DFT may not use (9 atoms): 14 s on 4 vCPUs (AMD EPYC).", "r²SCAN single point, 3 runs (9 atoms): from 11 s (160 k-points, light settings) to 15 s (50 k-points, spin-polarised) on 4 vCPUs (AMD EPYC), summing to 40 s.", "r²SCAN single point, 3 runs (9 atoms): from 7 s to 12 s (both of those: 160 k-points, spin-polarised, light settings) on 16 vCPUs (AMD EPYC), summing to 29 s.", "r²SCAN relaxation (9 atoms, 200 k-points, 7 steps): 17 s on 16 vCPUs (AMD EPYC).", "r²SCAN relaxation (9 atoms, 72 k-points, 4 steps): 14 s on 4 vCPUs (AMD EPYC).", "r²SCAN single point with band energies (9 atoms, 240 k-points, bands at 324 k-points): 20 s on 16 vCPUs (AMD EPYC).", "r²SCAN single point with density of states (9 atoms, 98 k-points, 784-point k-mesh for the density of states): 15 s on 16 vCPUs (AMD EPYC).", "r²SCAN+SOC single point with density of states (9 atoms, 98 k-points, 784-point k-mesh for the density of states): 40 s on 16 vCPUs (AMD EPYC).", "Together these used 37 vCPU-minutes."]}}